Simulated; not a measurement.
{"formula": "Na3AgS2", "space_group": "Ibam", "property": "Seebeck coefficient against doping and temperature", "of": {"carriers": "holes"}, "method": {"name": "Boltzmann equation at a constant relaxation time, on r²SCAN's bands with spin–orbit coupling", "program": "The DFT code and BoltzTraP2 26.3.1", "known_error": "In our only tests with gaps over 1 eV in r²SCAN, on three oxides and TiCoSb, whose gaps reach 2.2 eV, it fell short of all 14 measured coefficients, typically by a third."}, "notes": ["BoltzTraP2 interpolated the bands from 144 k-points that symmetry leaves distinct, and misses further points near the edges by about 1 meV.", "Each mass is that of one parabolic band with as many holes and the same conductivity or Seebeck coefficient.", "The values without an axis are for grains of all orientations side by side.", "While one sign of carrier conducts, the coefficient depends on how the relaxation time changes with energy, and not on its length. The second set of values has scattering in proportion to the density of states, which in doped crystals missed measurements by more, nearly always falling short, and sometimes had the wrong sign.", "Doping only moves the Fermi level in the static crystal's bands, which is crude at 10²¹ per cm³. Phonon drag and polarons are left out, and whether the crystal can be so doped or so heated isn't calculated.", "The remaining notes are on the crystal's structure and ground state.", "r²SCAN puts Cu's and Ag's filled d levels too high, so such a compound's gap is typically 0.6 to 1.1 eV too narrow, and can close."], "caution": "Some of these results are doubtful; see the notes after them.", "values": {"net_doping_per_cm3": [1e+18, 1e+19, 1e+20, 1e+21], "seebeck_coefficient_microvolt_per_K": {"300 K": [636, 439, 248, 94], "600 K": [741, 543, 346, 162], "900 K": [799, 601, 403, 212]}, "seebeck_coefficient_with_scattering_by_density_of_states_microvolt_per_K": {"300 K": [554, 356, 169, 13], "600 K": [661, 463, 266, 83], "900 K": [726, 528, 330, 140]}, "seebeck_coefficient_by_axis_microvolt_per_K": {"a": {"300 K": [643, 445, 254, 98], "600 K": [750, 552, 355, 172], "900 K": [809, 611, 413, 222]}, "b": {"300 K": [631, 434, 243, 87], "600 K": [731, 532, 336, 150], "900 K": [787, 589, 391, 200]}, "c": {"300 K": [635, 437, 246, 97], "600 K": [741, 543, 347, 164], "900 K": [799, 601, 403, 212]}}, "conductivity_over_relaxation_time_1e18_per_ohm_m_s": {"300 K": [0.017, 0.17, 1.6, 12], "600 K": [0.0098, 0.098, 0.95, 7.7], "900 K": [0.0064, 0.064, 0.63, 5.6]}, "conductivity_over_relaxation_time_by_axis_1e18_per_ohm_m_s": {"a": {"300 K": [0.018, 0.17, 1.7, 13], "600 K": [0.011, 0.11, 1.0, 8.7], "900 K": [0.0073, 0.073, 0.72, 6.5]}, "b": {"300 K": [0.018, 0.18, 1.8, 12], "600 K": [0.01, 0.1, 0.97, 7.6], "900 K": [0.0062, 0.062, 0.61, 5.3]}, "c": {"300 K": [0.015, 0.15, 1.4, 10], "600 K": [0.0087, 0.087, 0.85, 6.9], "900 K": [0.0057, 0.057, 0.56, 4.9]}}, "fermi_level_below_the_valence_band_top_eV": {"300 K": [-0.12, -0.06, 0.0, 0.09], "600 K": [-0.33, -0.21, -0.09, 0.05], "900 K": [-0.56, -0.38, -0.2, -0.01]}, "conductivity_mass_in_electron_masses": {"300 K": [1.7, 1.7, 1.7, 2.4], "600 K": [2.9, 2.9, 3.0, 3.6], "900 K": [4.4, 4.4, 4.5, 5.1]}, "seebeck_mass_in_electron_masses": {"300 K": [3.0, 3.0, 3.1, 3.4], "600 K": [3.4, 3.4, 3.4, 3.4], "900 K": [3.6, 3.6, 3.6, 3.5]}, "highest_power_factor_over_relaxation_time_1e10_W_per_m_K2_s": {"300 K": 13, "600 K": 21, "900 K": 25}, "doping_at_that_power_factor_per_cm3": {"300 K": 4e+20, "600 K": 8e+20, "900 K": 1e+21}, "seebeck_coefficient_at_that_power_factor_microvolt_per_K": {"300 K": 153, "600 K": 180, "900 K": 212}, "gap_of_these_bands_eV": 2.67}, "structure": {"cell": {"a": 6.4, "b": 12.566, "c": 6.876}, "sites": [["Na", "4a", 0, 0, 0.25], ["Na", "8g", 0, 0.2665, 0.25], ["Ag", "4d", 0.5, 0, 0], ["S", "8j", 0.2302, 0.1313, 0]], "relaxed_in": "r²SCAN", "starting_structure": "a measured one from the Crystallography Open Database"}, "ground_state": {"method": "r²SCAN", "program": "dft", "energy_above_hull_meV_per_atom": 0, "magnetic_order": "none"}, "notes_on_the_results": {"notes": ["The bands have a gap of 2.67 eV, against a gap of 2.68 eV without spin–orbit coupling.", "Within 0.3 eV of their top, the valence bands have maxima at the zone-boundary point k = (0.5, 0.5, 0) (2 valleys), at the zone-boundary point k = (0, 1, 0) (one valley, 0.02 eV lower), at the zone-boundary point k = (0, 1, 0) (one valley, 0.10 eV lower), at the zone-boundary point k = (0.5, 0.5, 0) (one valley, 0.19 eV lower) and further off at other points. Here k is in the reciprocal axes of the conventional cell. Valleys with a barrier of under 15 meV between them count as one.", "The highest power factor is sought among the dopings of 10¹⁷ to 10²¹ per cm³ that give the coefficient the carriers' own sign, and leave the Fermi level within 0.5 eV of the gap. At 900 K it is still rising at one of those limits.", "The remaining notes are on the crystal's structure and ground state.", "Learned potentials relaxed some other structures of this formula and put them higher, and DFT didn't calculate them, so one may still be lower."]}, "run_times": {"this_property": ["r²SCAN+SOC single point with band energies, 3 runs (12 atoms, 32 k-points): from 13 s (bands at 27 k-points) to 23 s (bands at 125 k-points) on 16 vCPUs (Intel Xeon), summing to 52 s.", "BoltzTraP2, band interpolation and Boltzmann transport (12 atoms, 11 bands, 144 irreducible k-points): 4 s on 4 vCPUs (AMD EPYC).", "BoltzTraP2, band interpolation and search for valleys (12 atoms, 11 bands, 144 irreducible k-points): 2 s on 4 vCPUs (AMD EPYC).", "Together these used 14 vCPU-minutes."]}}